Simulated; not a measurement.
{"formula": "Mn5O8", "space_group": "C2/m", "property": "magnetic ordering temperature, exchange couplings and magnons", "method": {"name": "r²SCAN+U (U = 1.7 eV on Mn) fit to collinear orders' energies, with a classical Monte Carlo", "program": "The DFT code and UppASD 6.0.2", "known_error": "On oxides and fluorides with a U it was mostly too low, and came within a quarter of the measured ordering temperature for 7 of 9 in our first test but only 1 of 11 in a second, where it gave 0.1 to 2 times the measured one, and it was far too high for a ferromagnetic iodide."}, "notes": ["These values belong to the calculated collinear order, which may well not be the real one, and another order would have others.", "The couplings are from the energies of collinear orders, with the relaxed crystal held. 25 runs were made, in cells of up to 26 atoms. The k-meshes have 32 to 64 points.", "The Curie–Weiss temperature is much rougher than an ordering temperature, and can have the wrong sign where couplings compete.", "A coupling's neighbours are the number of such pairs that an atom of its first site has, on average.", "With a U the couplings and magnons may still be too strong. Classical spins order too low, which can hide that in the temperature.", "An element's sites are numbered as they come in the structure.", "The remaining notes are on the crystal's structure and ground state.", "A crystal with this formula and space group has been made, but this one began from another, predicted structure, and needn't have the same arrangement of atoms.", "In our tests on oxides of divalent Mn or Ni, the gap in r²SCAN with a U was mostly too narrow, by up to 1.8 eV.", "r²SCAN+U can choose the wrong magnetic order, or give one to a crystal that really has none."], "caution": "Some of these results are doubtful; see the notes after them.", "values": {"curie_temperature_K": null, "mean_field_temperature_K": 223, "curie_weiss_temperature_K": -59, "model_keeps_the_order": null, "magnon_bandwidth_meV": null, "mean_spins_with_what_they_induce_μB": {"Mn1": 5.0, "Mn2": 4.0, "Mn3": 3.0}, "chief_couplings": [{"pair": "Mn1–Mn3", "distance_Å": 2.74, "neighbours": 2, "spins": "opposed", "J_meV": -16.5}, {"pair": "Mn1–Mn3", "distance_Å": 3.73, "neighbours": 4, "spins": "opposed", "J_meV": -2.2}, {"pair": "Mn2–Mn2", "distance_Å": 2.82, "neighbours": 1, "spins": "parallel", "J_meV": -20.5}, {"pair": "Mn2–Mn2", "distance_Å": 2.86, "neighbours": 1, "spins": "parallel", "J_meV": -13.1}, {"pair": "Mn3–Mn3", "distance_Å": 2.85, "neighbours": 2, "spins": "parallel", "J_meV": 3.1}, {"pair": "Mn3–Mn3", "distance_Å": 4.85, "neighbours": 1, "spins": "parallel", "J_meV": -2.3}, {"pair": "Mn2–Mn3", "distance_Å": 2.98, "neighbours": 2, "spins": "parallel", "J_meV": 14.6}, {"pair": "Mn2–Mn3", "distance_Å": 3.06, "neighbours": 2, "spins": "parallel", "J_meV": 7.9}, {"pair": "Mn2–Mn3", "distance_Å": 5.03, "neighbours": 2, "spins": "parallel", "J_meV": 0.8}, {"pair": "Mn1–Mn2", "distance_Å": 4.14, "neighbours": 4, "spins": "opposed", "J_meV": -7.1}]}, "structure": {"cell": {"a": 10.325, "b": 5.673, "c": 7.032, "beta": 131.13}, "sites": [["Mn", "2a", 0, 0, 0], ["Mn", "4h", 0, 0.2517, 0.5], ["Mn", "4i", 0.2667, 0, 0.0037], ["O", "4i", 0.0203, 0, 0.7024], ["O", "4i", 0.4942, 0, 0.3103], ["O", "8j", 0.2126, 0.2346, 0.1388]], "relaxed_in": "r²SCAN+U (U = 1.7 eV on Mn)", "starting_structure": "a calculated one from the Alexandria database"}, "ground_state": {"method": "r²SCAN+U", "program": "dft", "energy_above_hull_meV_per_atom": 61, "magnetic_order": "ferrimagnetic"}, "notes_on_the_results": {"notes": ["They are fitted to E = −Σ J e·e over pairs of unit vectors, so a positive J favours parallel spins. There are 16 couplings, out to 5.4 Å, which take in those of longer bonds. Of the couplings, 6 are too small to tell from none, and taken as none. The fit misses the energies by 0.70 meV per spin, where those energies span 54 meV per spin. So large a misfit could hide weak couplings that matter, so the results are rough.", "All of one atom's couplings add up to: Mn1 +70.2, Mn2 +27.2, Mn3 +71.6 meV. In such a sum each counts as positive where it favours this order. In the model, parallel spins lie 28 meV per spin above this order, with the structure held.", "Cooled in UppASD, the model ends in a spiral or canted state, 0.21 meV per spin below this order. That gain is 0.8% of the cooled state's energy. In that state the Mn2–Mn2 pairs at 2.86 Å that are parallel in this order have a mean cosine of +0.21, and the Mn2–Mn3 pairs at 3.06 Å that are parallel in this order have a mean cosine of +0.76. The gain is under twice what the fit misses its own energies by, so it doesn't show which state is really lower.", "In a classical Monte Carlo (UppASD) the cooled state orders at 127 K, against 223 K in mean field. Since that state isn't the collinear order that was calculated, only the mean-field figure, which is nearly the same for both, is given as a value. In a ferrimagnet the Curie–Weiss temperature describes only the susceptibility far above the transition, and says little about the transition itself.", "With the same couplings, quantum spins that all had one S would have mean-field and Curie–Weiss temperatures (S + 1)/S times as large as these classical ones. But the model's moments differ in size, and if the real spins do too, no such factor holds.", "The remaining notes are on the crystal's structure and ground state.", "Another structure of this formula, a measured one (COD 1514100) in space group C2/m too but with its atoms arranged differently, lies 61 meV per atom below the crystal."]}, "run_times": {"this_property": ["r²SCAN+U single point, 7 runs (13 atoms, 4×4×4 k-mesh, spin-polarised): 16 to 29 s each on 4 vCPUs (AMD EPYC), summing to 2.4 min.", "r²SCAN+U single point, 18 runs (26 atoms, spin-polarised): from 8 s (36 k-points) to 19 s (32 k-points) on 16 vCPUs (AMD EPYC), summing to 3.4 min.", "UppASD, classical Heisenberg Monte Carlo temperature scan with the model's ground state (5 spins and 27 couplings per cell, supercells of some thousands of spins): 56 s on 16 vCPUs (AMD EPYC).", "Together these used 79 vCPU-minutes."]}}